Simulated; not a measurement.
{"formula": "Sc2MgFe", "space_group": "P4/mmm", "property": "relaxed structure and formation energy", "method": {"name": "r²SCAN", "program": "dft", "known_error": "On magnetic metals in our tests, it missed measured formation enthalpies by 0.08 eV per atom and volumes by 2% on average. Its competing phases and elements may have used any of our builds. Put on one zero, their energies agreed within 0.13 meV per atom in nine of ten, but about one magnetic run in fifty ended in another state."}, "notes": ["A learned potential took the relaxation's first steps, and DFT finished it. No distortion of lower symmetry was looked for, except any that an order of spins or orbitals brings, so the crystal may be unstable against one.", "The hull is built from a list of measured and predicted phases of these elements, in the same method. Most of those were relaxed by a learned potential and then loosely by DFT, which in a few left the potential's cell as it was.", "In our tests the cohesive energies of 22 transition metals missed by 0.4 eV per atom on average, and a compound carries its elements' errors in proportion.", "The states at the Fermi level are averaged over about 0.1 eV.", "The formation energy is relative to hcp Sc (ferromagnetic in r²SCAN, unlike the real metal; the moments lower that metal by about 40 meV per Sc atom), hcp Mg and ferromagnetic bcc Fe.", "Our list of phases has no other structure of this formula, so none was compared.", "r²SCAN puts the magnetic metals Cr, Fe and Co too low in energy beside many of their compounds, so one that has been made can seem unstable, most of all where that element is among its competing phases. In our tests, the formation energies of CoSb, Co₂P, Zr₂Co, HfCo₂, FeGe, FeSi and Cr₃Si lay about 0.1 to 0.2 eV per atom above measured ones, but those of Pt's alloys with Cr or Fe (CrPt₃, FePt, FePt₃ and Fe₃Pt) lay about as far below.", "r²SCAN can give a metal moments that are too large, or that the real one lacks, and can choose the wrong order."], "structure": {"cell": {"a": 3.234, "c": 7.686}, "sites": [["Sc", "2g", 0, 0, 0.302], ["Mg", "1c", 0.5, 0.5, 0], ["Fe", "1d", 0.5, 0.5, 0.5]], "relaxed_in": "r²SCAN", "before_relaxation": {"source": "a calculated one from the Alexandria database", "space_group": "P4/mmm", "cell": {"a": 3.154, "c": 7.795}, "sites": [["Sc", "2g", 0, 0, 0.3087], ["Mg", "1c", 0.5, 0.5, 0], ["Fe", "1d", 0.5, 0.5, 0.5]]}}, "values": {"formation_energy_eV_per_atom": -0.034, "energy_above_hull_meV_per_atom": 48, "cohesive_energy_eV_per_atom": 3.64, "band_gap_eV": 0.0, "states_at_fermi_level_per_eV_per_atom": 0.77, "unenhanced_sommerfeld_coefficient_mJ_per_K2_per_mol_of_atoms": 1.8, "density_g_per_cm3": 3.51, "volume_Å3_per_atom": 20.1, "magnetic_order": "ferromagnetic", "kind_of_order_is_decided_in_this_method": true, "net_moment_μB_per_formula_unit": 0.95, "dimensions_of_bonding": 3, "is_polar": false, "nearest_neighbours_Å": {"Sc–Fe": 2.75, "Mg–Mg": 3.23}, "neighbours": {"Sc": "4 Fe at 2.75 Å, 5 Sc (1 at 3.04 and 4 at 3.23 Å) and 4 Mg at 3.26 Å", "Mg": "4 Mg at 3.23 Å and 8 Sc at 3.26 Å [cuboctahedron]", "Fe": "8 Sc at 2.75 Å [cube]"}, "shortest_distances_of_other_pairs_Å": {"Fe–Fe": 3.23, "Mg–Fe": 3.84}, "lowest_mixture_of_other_formulas": [{"formula": "Sc4Mg3", "space_group": "I4/mmm", "share_of_atoms": 0.583, "formation_energy_eV_per_atom": -0.036, "structure_is_from": "Alexandria"}, {"formula": "ScFe2", "space_group": "Fd-3m", "share_of_atoms": 0.375, "formation_energy_eV_per_atom": -0.164, "structure_is_from": "the Materials Project"}, {"formula": "Sc", "share_of_atoms": 0.042}], "energy_above_that_mixture_meV_per_atom": 48}, "notes_on_the_results": {"notes": ["The relaxed crystal is itself among the listed phases, one built by analogy with a form of Sc₂MgRu."]}, "run_times": {"relaxation_and_ground_state": ["The learned potential PET-OMat, first guess at the structure, which DFT may not use (4 atoms): 13 s on 4 vCPUs (AMD EPYC).", "r²SCAN single point, 16 runs: from 5 s (4 atoms, 576 k-points, light settings) to 36 s (8 atoms, 288 k-points, spin-polarised, light settings) on 4 vCPUs (AMD EPYC), summing to 4.6 min.", "r²SCAN single point, 4 runs (spin-polarised): from 13 s (16 atoms, 144 k-points, light settings) to 44 s (16 atoms, 768 k-points) on 16 vCPUs (AMD EPYC), summing to 89 s.", "r²SCAN relaxation, 2 runs (4 atoms, spin-polarised, 8 steps): 25 s (432 k-points) and 27 s (486 k-points) on 4 vCPUs (AMD EPYC).", "r²SCAN relaxation, 5 runs (spin-polarised): from 18 s (8 atoms, 288 k-points, 6 steps) to 81 s (16 atoms, 768 k-points, 4 steps) on 16 vCPUs (AMD EPYC), summing to 2.6 min.", "r²SCAN single point, 3 runs (4 atoms, spin-polarised, light settings): from 19 s (576 k-points) to 22 s (486 k-points) on 4 vCPUs (AMD EPYC), summing to 61 s.", "r²SCAN single point with band energies (4 atoms, 2,700 k-points, bands at 228 k-points, spin-polarised): 13 s on 16 vCPUs (AMD EPYC).", "Together these used 97 vCPU-minutes."]}}